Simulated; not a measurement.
{"series": "Li in place of Cd at the dislocations of CdTe", "what_changes": "the dislocation", "about": "These values are gathered from the members' own records, and the series may have further members that aren't given here. A pair of members is compared in the methods that have both. The methods disagree on it if two put it in opposite orders, each by more than any stated margin, and it's otherwise too close to tell if one is within that margin. Signs are counted likewise. A percentage is null where the mean size is within the margin. Agreement between methods doesn't show that they're right.", "quantities": [{"quantity": "the binding energy at the best place found, with the Fermi level at mid-gap unless a note says otherwise, in eV (positive for attraction)", "methods_and_checks": ["Plane-wave PAW DFT, on periodic arrays of dislocations 1 to 4 nm apart. r²SCAN relaxed the structures, and the other methods are single points. This kind of calculation missed its small check against measurements. In Si, r²SCAN binds neutral O 44% and neutral B 90% more strongly than measured, and neutral Au 53% more weakly, though measurements average over sites. A weaker check of sites, mostly against images of nitride alloys, passed with 9 of 10: in eight cases in GaN, AlN and diamond (four from one experiment) r²SCAN puts the solute on the observed side of the core, as its size alone would, and in GaN it picks the dislocation that gathers more Al, but not the one that gathers more Mg. Binding energies in other hosts, and the charge levels, are unchecked."], "members": [{"member": "30° Shockley partial (Cd core)", "note": "Its charge is −1 at the core and −1 in the perfect crystal. Its record lists doubts.", "HSE06": 0.6}, {"member": "30° Shockley partial (Te core)", "note": "Its charge is +1 at the core and −1 in the perfect crystal. Its Fermi level is 57% of the way up the gap. Its record lists doubts.", "r²SCAN": 0.01, "dielectric-dependent r²SCAN hybrid": 0.01}, {"member": "Frank partial of interstitial type (Cd core)", "note": "Its charge is +1 at the core and −1 in the perfect crystal. Its Fermi level is 65% of the way up the gap. Its record lists doubts.", "r²SCAN": 0.79, "HSE06": 0.94, "dielectric-dependent r²SCAN hybrid": 0.68}, {"member": "Frank partial of interstitial type (Te core)", "note": "Its charge is −1 at the core and −1 in the perfect crystal. Its record lists doubts.", "r²SCAN": 0.26, "HSE06": 0.27, "dielectric-dependent r²SCAN hybrid": 0.29}, {"member": "perfect screw dislocation (shuffle set)", "note": "Its charge is −1 at the core and −1 in the perfect crystal.", "r²SCAN": 0.23, "HSE06": 0.24, "dielectric-dependent r²SCAN hybrid": 0.24}]}]}